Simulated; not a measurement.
{"formula": "K2CuNbS4", "space_group": "Fddd", "property": "relaxed structure and ground state", "method": {"name": "LDA", "program": "dft", "in_general": "The crystal is relaxed with density functional theory in a plane-wave PAW code, using LDA, the local density approximation, with spin. DFT starts from a learned potential's guess (PET-MAD or PET-OMat) where that lies near the starting structure, and from the starting structure too where the guess goes far. A few collinear magnetic orders are tried wherever a moment survives, and the relaxation keeps the starting symmetry unless such an order lowers it. All this is at 0 K, for perfectly ordered crystals, without zero-point energy, spin–orbit coupling, a Hubbard U or long-range dispersion forces.", "caveats": ["Its PAW files were made for PBE, and in tests two programs' LDA formation energies typically differed by 0.01 eV per atom, and by 0.02 in oxides."]}, "values": {"volume_Å3_per_atom": 23.77, "density_g_per_cm3": 3.17, "formation_energy_eV_per_atom": -1.085, "band_gap_eV": 1.91, "least_direct_gap_eV": 2.19, "magnetic_order": "none"}, "structure": {"origin_choice": 2, "cell": {"a": 5.433, "b": 12.599, "c": 22.225}, "sites": [["K", "16g", 0.125, 0.125, 0.4456], ["Cu", "8a", 0.125, 0.125, 0.125], ["Nb", "8b", 0.125, 0.125, 0.625], ["S", "32h", 0.1233, 0.2711, 0.9323]], "relaxed_in": "LDA", "starting_structure": "a measured one from the Crystallography Open Database", "before_relaxation": {"space_group": "Fddd", "origin_choice": 2, "cell": {"a": 5.585, "b": 13.132, "c": 23.126}, "sites": [["K", "16g", 0.125, 0.125, 0.4465], ["Cu", "8a", 0.125, 0.125, 0.125], ["Nb", "8b", 0.125, 0.125, 0.625], ["S", "32h", 0.1139, 0.274, 0.931]]}}, "measured": ["Measured at an unlisted temperature: a = 5.585 Å, b = 13.132 Å and c = 23.126 Å (Zeitschrift für Kristallographie 211, 931, 1996; COD 8103944). The relaxed volume is 10.3% smaller. In the measured cell, the relaxed fractional coordinates put every atom within 0.08 Å of its measured place."], "notes_on_the_results": {"notes": ["Relaxed K₂CuNbS₄: space group Fddd, 16 atoms in the primitive cell, 23.77 Å³ per atom, 3.17 g/cm³", "Neighbours: K has 8 S (2 at 3.29, 4 at 3.30 and 2 at 3.39 Å). Cu has 4 S at 2.28 Å and 2 Nb at 2.72 Å [CuS₄ tetrahedron]. Nb has 4 S at 2.27 Å and 2 Cu at 2.72 Å [NbS₄ tetrahedron]. S has 1 Nb at 2.27 Å, 1 Cu at 2.28 Å (Nb–S–Cu 73°) and 4 K (1 at 3.29, 2 at 3.30 and 1 at 3.39 Å). The shortest K–Cu distance is 3.77 Å and K–Nb 3.77 Å.", "Formation energy: −1.085 eV per atom, from bcc K (space group Im-3m), fcc Cu (space group Fm-3m), bcc Nb (space group Im-3m) and orthorhombic S₈ (space group Fddd).", "Magnetism: no moments survive from a start with parallel spins.", "Band gap (LDA): 1.91 eV, indirect, from a point near k = (0.5, 0.08, 0.67) to Γ. The least direct gap is 2.19 eV, at a point near k = (0.47, 0, 0). Here k is in the reciprocal axes of the conventional cell."]}, "run_times": {"this_calculation": ["LDA single point, 2 runs (16 atoms): 8 s (20 k-points, spin-polarised) and 12 s (160 k-points) on 4 vCPUs (AMD EPYC).", "LDA relaxation (16 atoms, 20 k-points, 6 steps): 18 s on 4 vCPUs (Intel Xeon).", "LDA single point with band energies, 3 runs (16 atoms, 30 k-points): from 14 s (bands at 7 k-points) to 23 s (bands at 44 k-points) on 4 vCPUs (Intel Xeon), summing to 58 s.", "Together these used 6.4 vCPU-minutes."]}}